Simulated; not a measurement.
{"formula": "Bi2MgMnO6", "space_group": "P2_1/c", "property": "a calculation that gave no result", "of": {"calculation": "magnetocrystalline anisotropy", "settings": {"functional": "r2SCAN", "self-consistent": false}}, "method": {"name": "magnetocrystalline anisotropy, for the crystal as relaxed in r²SCAN+U (U = 1.7 eV on Mn)", "program": "dft"}, "notes": ["The remaining notes are on the crystal's structure and ground state.", "In our tests on oxides, the gap in r²SCAN with a U missed measured ones by 0.5 eV on average, and was about as often too wide as too narrow.", "r²SCAN+U can choose the wrong magnetic order, or give one to a crystal that really has none."], "structure": {"cell": {"a": 5.365, "b": 5.633, "c": 9.407, "beta": 124.82}, "sites": [["Bi", "4e", 0.2332, 0.0549, 0.7406], ["Mg", "2a", 0, 0, 0], ["Mn", "2d", 0.5, 0, 0.5], ["O", "4e", 0.1726, 0.1884, 0.4667], ["O", "4e", 0.2567, 0.7225, 0.4515], ["O", "4e", 0.3444, 0.0298, 0.2605]], "relaxed_in": "r²SCAN+U (U = 1.7 eV on Mn)", "starting_structure": "a calculated one from the Alexandria database"}, "ground_state": {"method": "r²SCAN+U", "program": "dft", "energy_above_hull_meV_per_atom": 18, "magnetic_order": "antiferromagnetic"}, "notes_on_the_results": {"notes": ["The anisotropy is not settled, since second variation comes out unstable, and self-consistent runs alone aren't made for an order of so low a symmetry. The finest k-mesh has 54 points, with a smearing of 0.05 eV. An unstable response may be the method's fault, or the calculated collinear order may be no minimum."]}, "run_times": {"this_calculation": ["r²SCAN single point with force-theorem magnetic anisotropy, stopped by an error, 3 runs (20 atoms, 54 k-points, spin-polarised): 37 to 76 s each on 16 vCPUs (AMD EPYC), summing to 2.6 min.", "r²SCAN single point (20 atoms, 54 k-points, spin-polarised): 23 s on 16 vCPUs (AMD EPYC).", "pymatgen, Ewald sums of magnetic dipoles: 1 s on 4 vCPUs (AMD EPYC).", "Together these used 48 vCPU-minutes."]}}